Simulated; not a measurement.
{"formula": "PbMoO3(SeO3)", "space_group": "P-1", "property": "band gap under pressure", "method": {"name": "r²SCAN, from cells of slightly less and more volume with the shape and atoms relaxed, at 0 K", "program": "dft", "known_error": "In our tests of r²SCAN on nine mostly stiff crystals without moments, the gap's dE/d ln V was on average 1.0 eV from the measured one and its dE/dP 7 meV per GPa, though a soft crystal's error per GPa can be many times that."}, "notes": ["The slopes leave out spin–orbit coupling, which can change them.", "The remaining notes are on the crystal's structure and ground state.", "The gap in r²SCAN is typically 20 to 30% too narrow, by our tests."], "caution": "Some of these results are doubtful; see the notes after them.", "structure": {"cell": {"a": 6.907, "b": 7.248, "c": 10.938, "alpha": 99.59, "beta": 100.19, "gamma": 90.06}, "sites": [["Pb", "2i", 0.1565, 0.2069, 0.344], ["Pb", "2i", 0.2551, 0.3623, 0.0105], ["Mo", "2i", 0.3402, 0.058, 0.7043], ["Mo", "2i", 0.3357, 0.554, 0.6966], ["Se", "2i", 0.1132, 0.6908, 0.2825], ["Se", "2i", 0.2097, 0.8587, 0.9662], ["O", "2i", 0.0173, 0.1111, 0.692], ["O", "2i", 0.0246, 0.478, 0.6772], ["O", "2i", 0.0296, 0.1761, 0.1079], ["O", "2i", 0.0665, 0.6317, 0.1217], ["O", "2i", 0.2359, 0.7893, 0.676], ["O", "2i", 0.2932, 0.031, 0.8947], ["O", "2i", 0.3151, 0.6592, 0.9012], ["O", "2i", 0.3074, 0.0622, 0.5462], ["O", "2i", 0.3255, 0.4511, 0.5434], ["O", "2i", 0.3612, 0.3161, 0.7701], ["O", "2i", 0.4122, 0.3872, 0.2557], ["O", "2i", 0.415, -0.0015, 0.2595]], "relaxed_in": "r²SCAN", "starting_structure": "a measured one from the Crystallography Open Database"}, "values": {"gap_slope_with_pressure_meV_per_GPa": null, "gap_slope_with_log_volume_eV": null, "least_direct_gap_slope_with_log_volume_eV": 2.55, "hydrostatic_bulk_modulus_GPa": 41.8}, "ground_state": {"method": "r²SCAN", "program": "dft", "energy_above_hull_meV_per_atom": 0, "band_gap_eV": 2.3, "band_gap_with_spin_orbit_eV": 2.27, "magnetic_order": "none"}, "notes_on_the_results": {"notes": ["With 2% less and more volume (steps of 0.02 in ln V), and the shape and atoms relaxed, the pressure changes by +0.92 and −0.75 GPa, which is a bulk modulus of 41.8 GPa. Each 1% of volume changes a by 0.36%, b by 0.00% and c by 0.64%, and the angles too.", "The r²SCAN gap changes by −36 meV when squeezed and by +11 meV when stretched. Those make no single slope, as the top of the valence bands moves to another k-point when squeezed. The squeezed side alone gives a dE/d ln V of 1.81 eV and the stretched side 0.54, and neither counts as a result.", "The least direct gap changes by −53 meV when squeezed and by +49 meV when stretched, so its dE/d ln V is 2.55 eV and its dE/dP is −61.1 meV per GPa."]}, "run_times": {"this_property": ["r²SCAN relaxation in a fixed cell, 9 runs (36 atoms, 80 k-points): from 31 s (1 step) to 4.3 min (8 steps) on 16 vCPUs, summing to 18 min.", "r²SCAN single point with band energies, 3 runs (36 atoms, 24 k-points): from 13 s (bands at 38 k-points) to 54 s (bands at 61 k-points) on 16 vCPUs, summing to 89 s.", "Together these used 5.1 vCPU-hours."]}}